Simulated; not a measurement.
{"formula": "Cs2MgGe3Se8", "space_group": "P2_12_12_1", "property": "a calculation that gave no result", "of": "relaxed structure and ground state", "method": {"name": "HSE06", "program": "VASP 6.6.1", "in_general": "The crystal is relaxed with density functional theory in VASP, a plane-wave PAW code, using HSE06, a hybrid functional with a quarter of exact exchange at short range, with spin. DFT starts from a learned potential's guess (PET-MAD or PET-OMat) where that lies near the starting structure, and from the starting structure too where the guess goes far. A few collinear magnetic orders are tried wherever a moment survives, and the relaxation keeps the starting symmetry unless such an order lowers it. All this is at 0 K, for perfectly ordered crystals, without zero-point energy, spin–orbit coupling, a Hubbard U or long-range dispersion forces. VASP gives the energies, forces and stresses, and our own optimiser moves the atoms and the cell, with the stress corrected for the finite cutoff."}, "notes": ["Its times may leave out other runs that it had begun."], "structure": {"relaxed_in": null, "starting_structure": "a measured one from the Crystallography Open Database", "before_relaxation": {"space_group": "P2_12_12_1", "cell": {"a": 7.663, "b": 12.724, "c": 17.772}, "sites": [["Cs", "4a", 0.2306, 0.1874, 0.3483], ["Cs", "4a", 0.2442, 0.1261, 0.9462], ["Mg", "4a", 0.0193, 0.001, 0.6524], ["Ge", "4a", 0.0168, 0.5255, 0.3467], ["Ge", "4a", 0.235, 0.5501, 0.6776], ["Ge", "4a", 0.2399, 0.56, 0.017], ["Se", "4a", 0, 0.4027, 0.4497], ["Se", "4a", 0.0038, 0.9127, 0.2622], ["Se", "4a", 0.0089, 0.1212, 0.7677], ["Se", "4a", 0.0154, 0.1207, 0.5353], ["Se", "4a", 0.221, 0.3694, 0.6402], ["Se", "4a", 0.2285, 0.1313, 0.1501], ["Se", "4a", 0.2341, 0.3796, 0.053], ["Se", "4a", 0.2365, 0.3719, 0.8435]]}}, "notes_on_the_results": {"notes": ["The cell is over our size limit for HSE06 in VASP, which counts its volume, electrons and k-points."]}, "run_times": {"this_calculation": ["The learned potential PET-MAD, first guess at the structure, which DFT may not use (56 atoms): 18 s on 4 vCPUs (AMD EPYC).", "VASP, r²SCAN single point, 2 runs (56 atoms): 16 min (4 k-points, spin-polarised, light settings) and 25 min (12 k-points) on 16 vCPUs (AMD EPYC).", "The learned potential PET-OMat, finite-difference Hessian to precondition DFT's relaxation (56 atoms): 14 s on 4 vCPUs (Intel Xeon).", "VASP, r²SCAN relaxation (56 atoms, 4 k-points, 3 steps): 75 min on 16 vCPUs (AMD EPYC).", "Together these used 31 vCPU-hours."]}}